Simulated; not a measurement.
{"formula": "RbI", "space_group": "Fm-3m", "property": "relaxed structure and ground state", "method": {"name": "HSEsol", "program": "dft", "in_general": "The crystal is relaxed with density functional theory in a plane-wave PAW code, using HSEsol, a hybrid of PBEsol with a quarter of exact exchange at short range, with spin. DFT starts from a learned potential's guess (PET-MAD or PET-OMat) where that lies near the starting structure, and from the starting structure too where the guess goes far. A few collinear magnetic orders are tried wherever a moment survives, and the relaxation keeps the starting symmetry unless such an order lowers it. All this is at 0 K, for perfectly ordered crystals, without zero-point energy, spin–orbit coupling, a Hubbard U or long-range dispersion forces. Here r²SCAN relaxes each crystal first and searches its magnetic orders. HSEsol then relaxes it again on a coarser k-mesh, and its energy is corrected to the usual mesh by the change that r²SCAN shows between the two. In HSE06, where we tested it, that leaves an error of about 2 meV per atom in an insulator, and up to 20 in a metal. Where both functionals give a crystal no moments and a gap of over 0.15 eV, and r²SCAN shows that the coarser mesh displaces its structure, that is corrected in the same way.", "caveats": ["Spin–orbit coupling, which is left out, may narrow this gap. In our tests on 207 iodides, pooled over methods from PBE and r²SCAN to hybrids and G₀W₀, it took 0.2 eV off the gap in the median, and up to 0.5.", "HSEsol keeps HSE06's screening length, which HSE06's authors chose partly by its agreement with 13 solids' measured band gaps, and this crystal may have been among them."]}, "structure": {"cell": {"a": 7.303}, "sites": [["Rb", "4a", 0, 0, 0], ["I", "4b", 0.5, 0.5, 0.5]], "relaxed_in": "HSEsol", "starting_structure": "a measured one from the Crystallography Open Database", "before_relaxation": {"space_group": "Fm-3m", "cell": {"a": 7.329}, "sites": [["Rb", "4a", 0, 0, 0], ["I", "4b", 0.5, 0.5, 0.5]]}}, "values": {"volume_Å3_per_atom": 48.69, "density_g_per_cm3": 3.62, "formation_energy_eV_per_atom": -1.634, "band_gap_eV": 4.79, "least_direct_gap_eV": 4.79, "magnetic_order": "none"}, "measured": ["Measured at an unlisted temperature: a = 7.342 Å (Wyckoff, Crystal Structures, volume 1, 1963; COD 9008710). The relaxed volume is 1.6% smaller.", "The calculation began from the structure of COD 9009738 (the Crystallography Open Database).", "That cell is probably in kX units, and so 0.2% too short, which makes its volume 0.6% too small."], "notes_on_the_results": {"notes": ["Relaxed RbI: space group Fm-3m, 2 atoms in the primitive cell, 48.69 Å³ per atom, 3.62 g/cm³", "Neighbours: Rb has 6 I at 3.65 Å [RbI₆ octahedron]. I has 6 Rb at 3.65 Å.", "Formation energy: −1.634 eV per atom, from bcc Rb (space group Im-3m) and solid I₂ (space group Cmce).", "Magnetism: no moments.", "r²SCAN had relaxed the crystal to 50.66 Å³ per atom.", "Band gap (HSEsol): 4.79 eV, direct, at Γ. Spin–orbit coupling, which is left out, may narrow this gap. In our tests on 207 iodides, pooled over methods from PBE and r²SCAN to hybrids and G₀W₀, it took 0.2 eV off the gap in the median, and up to 0.5. On this structure r²SCAN's gap is 4.54 eV, and direct."]}, "run_times": {"this_calculation": ["r²SCAN single point, 3 runs (2 atoms): from 1 s (3×3×3 k-mesh) to 8 s (5×5×5 k-mesh, spin-polarised) on 4 vCPUs (Intel Xeon), summing to 13 s.", "r²SCAN relaxation, 2 runs (2 atoms): 7 s (7×7×7 k-mesh, 2 steps) and 11 s (5×5×5 k-mesh, 4 steps) on 4 vCPUs (Intel Xeon).", "HSEsol relaxation (2 atoms, 3×3×3 k-mesh, 4 steps): 20 s on 16 vCPUs (Intel Xeon).", "r²SCAN single point with band energies, 2 runs (2 atoms, 5×5×5 k-mesh): 3 s (bands at 2 k-points) and 8 s (bands at 29 k-points) on 4 vCPUs (Intel Xeon).", "HSEsol single point (2 atoms, 4×4×4 k-mesh): 4 s on 16 vCPUs (Intel Xeon).", "Together these used 9.2 vCPU-minutes."]}}